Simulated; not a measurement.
{"formula": "Ho2Cu2O5", "space_group": "Pna2_1", "property": "relaxed structure and formation energy", "method": {"name": "r²SCAN", "program": "our DFT code", "known_error": "On compounds of trivalent lanthanides with 4f in the core in our tests, it missed measured volumes by 1.5% and five formation enthalpies by 0.1 eV per atom on average. Its competing phases and elements may have used any of our builds. Put on one zero, their energies agreed within 0.13 meV per atom in nine of ten, but about one magnetic run in fifty ended in another state."}, "notes": ["A learned potential took the relaxation's first steps, and DFT finished it. No distortion of lower symmetry was looked for, except any that an order of spins or orbitals brings, so the crystal may be unstable against one.", "The hull is built from a list of measured and predicted phases of these elements, in the same method. Most of those were relaxed by a learned potential and then loosely by DFT, which in a few left the potential's cell as it was.", "A label such as Ho1 counts that element's sites, in the structure's order.", "The formation energy is relative to hcp Ho (taken without spin, though weak 5d moments would lower that metal by about 20 meV per atom in r²SCAN with 4f frozen), fcc Cu and O₂ molecules.", "Our list of phases has no other structure of this formula, so none was compared.", "Ho is calculated as trivalent, with its 4f electrons held in the core, so their moment and levels are left out. Its PAW file is pslibrary's, regenerated with an added f projector that was set by agreement with VASP.", "Holding 4f in the core leaves false steps in formation energy from one lanthanide to the next. In our tests against measurement, and relative to La₂O₃, the sesquioxides in plain r²SCAN are bound too weakly by 0.4 eV for each Pr, 0.25 for Nd and 0.1 for Sm, and too strongly by up to 0.1 for Tb to Er and 0.2 for Tm. Gd's and Lu's, with 4f in the valence, are 0.15 and 0.2 too weak on that scale. The steps are smaller in alloys. The energy above the hull mostly cancels these steps. A frozen 4f shell overstates the lanthanides' contraction. In our r²SCAN tests against measured cells, insulators' volumes were typically 2% too large with Pr or Nd and 1 to 2% too small with Dy to Tm, against 0.5% too large with Y, La or Lu.", "r²SCAN can choose the wrong magnetic order, or give one to a crystal that really has none."], "caution": "Some of these results are doubtful; see the notes after them.", "values": {"formation_energy_eV_per_atom": -2.504, "energy_above_hull_meV_per_atom": 31, "band_gap_eV": 1.46, "gap_is_direct": false, "least_direct_gap_eV": 1.47, "density_g_per_cm3": 7.69, "volume_Å3_per_atom": 12.88, "magnetic_order_without_4f_moments": "antiferromagnetic", "kind_of_order_is_decided_in_this_method": true, "net_moment_without_4f_moments_μB_per_formula_unit": 0.0, "dimensions_of_bonding": 3, "is_polar": true, "nearest_neighbours_Å": {"Cu–O": 1.92, "Ho–O": 2.2}, "neighbours": {"Ho1 and Ho2": "6 O at 2.20 to 2.29 Å [HoO₆ octahedron, angles 75 to 108°]", "Cu1 and Cu2": "4 O at 1.92 to 1.99 Å [CuO₄, with angles of 87 to 164°]", "O1, O3 and O5": "2 Cu at 1.92 to 1.99 Å (93 to 111° apart) and 2 Ho at 2.26 to 2.29 Å", "O2 and O4": "1 Cu at 1.97 Å and 3 Ho at 2.20 to 2.28 Å"}, "shortest_distances_of_other_pairs_Å": {"Cu–Cu": 2.83, "Ho–Cu": 3.13, "Ho–Ho": 3.47}, "lowest_mixture_of_other_formulas": [{"formula": "Ho2O3", "space_group": "Ia-3", "share_of_atoms": 0.556, "formation_energy_eV_per_atom": -3.946, "structure_is_from": "the Materials Project"}, {"formula": "CuO", "space_group": "C2/c", "share_of_atoms": 0.444, "formation_energy_eV_per_atom": -0.771, "structure_is_from": "the Materials Project"}], "energy_above_that_mixture_meV_per_atom": 31}, "measured": ["Measured at an unlisted temperature: a = 10.810 Å, b = 3.496 Å and c = 12.473 Å (Journal of Solid State Chemistry, 1995; COD 1006083). The relaxed volume is 1.6% smaller. In the measured cell, the relaxed fractional coordinates put every atom within 0.08 Å of its measured place.", "Measured: volume 13.09 Å³/atom (diffraction).", "Measured: volume 13.10 Å³/atom (diffraction)."], "structure": {"cell": {"a": 10.765, "b": 3.472, "c": 12.404}, "sites": [["Ho", "4a", 0.043, 0.2193, 0], ["Ho", "4a", 0.2073, 0.218, 0.3286], ["Cu", "4a", 0.0114, 0.3419, 0.7166], ["Cu", "4a", 0.2379, 0.1537, 0.6127], ["O", "4a", 0.0721, 0.2785, 0.5666], ["O", "4a", 0.0755, 0.7244, 0.3555], ["O", "4a", 0.1248, 0.3392, 0.1644], ["O", "4a", 0.1749, 0.7221, 0.974], ["O", "4a", 0.1771, 0.2152, 0.7632]], "relaxed_in": "r²SCAN", "before_relaxation": {"source": "a measured one from the Crystallography Open Database", "space_group": "Pna2_1", "cell": {"a": 10.81, "b": 3.496, "c": 12.473}, "sites": [["Ho", "4a", 0.0424, 0.226, 0], ["Ho", "4a", 0.208, 0.227, 0.3303], ["Cu", "4a", 0.0098, 0.338, 0.7153], ["Cu", "4a", 0.239, 0.164, 0.6133], ["O", "4a", 0.073, 0.276, 0.5673], ["O", "4a", 0.074, 0.73, 0.3513], ["O", "4a", 0.124, 0.32, 0.1613], ["O", "4a", 0.173, 0.726, 0.9713], ["O", "4a", 0.176, 0.212, 0.7643]]}}, "notes_on_the_results": {"notes": ["Through its 6 O, each Ho shares edges with 2 Ho and 2 Cu, and corners with 5 Ho (Ho–O–Ho 115 to 159°) and 5 Cu. Through its 4 O, each Cu shares edges with 2 Ho and 1 Cu, and corners with 5 Ho and 1 Cu (Cu–O–Cu 111°).", "The relaxed crystal is itself among the listed phases, one from the Materials Project, and the Materials Project or the COD lists a sample in its space group.", "The band gap is indirect, from the zone-boundary point k = (0, 0, 0.5) to a point near k = (0.39, 0, 0.11). The least direct gap lies at a point near k = (0.33, 0, 0.5). Here k is in the reciprocal axes of the conventional cell.", "Without a U, the gap in r²SCAN of a compound with moments on an open d shell can be several times too narrow."]}, "run_times": {"relaxation_and_ground_state": ["The learned potential PET-OMat, first guess at the structure, which DFT may not use (36 atoms): 15 s on 4 vCPUs (Intel Xeon).", "Our DFT code, r²SCAN single point, 52 runs (spin-polarised): from 12 s (36 atoms, 24 k-points, light settings) to 72 s (36 atoms, 108 k-points) on 16 vCPUs (AMD EPYC), summing to 22 min.", "Our DFT code, r²SCAN single point (36 atoms, 24 k-points, light settings): 27 s on 4 vCPUs (AMD EPYC).", "Our DFT code, r²SCAN relaxation (36 atoms, 24 k-points, spin-polarised, 5 steps): 43 s on 16 vCPUs (AMD EPYC).", "Our DFT code, r²SCAN single point with band energies, 3 runs (36 atoms, 108 k-points, spin-polarised): from 1.8 min (bands at 43 k-points) to 2.8 min (bands at 85 k-points) on 16 vCPUs (AMD EPYC), summing to 7.0 min.", "Together these used 7.9 vCPU-hours."]}}